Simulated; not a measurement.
{"formula": "La3NiAg", "space_group": "C2/m", "property": "relaxed structure and formation energy", "method": {"name": "r²SCAN", "program": "dft", "known_error": "On alloys and other crystals with few anions or none in our tests, it missed measured formation enthalpies by 0.05 eV per atom and volumes by 1.5% on average. Its competing phases and elements may have used any of our builds. Put on one zero, their energies agreed within 0.13 meV per atom in nine of ten, but about one magnetic run in fifty ended in another state."}, "notes": ["The hull is built from a list of measured and predicted phases of these elements, in the same method. Most of those were relaxed by a learned potential and then loosely by DFT, which in a few left the potential's cell as it was.", "In our tests the cohesive energies of 22 transition metals missed by 0.4 eV per atom on average, and a compound carries its elements' errors in proportion.", "The states at the Fermi level are averaged over about 0.1 eV.", "A label such as La1 counts that element's sites, in the structure's order.", "The formation energy is relative to double hcp La, ferromagnetic fcc Ni and fcc Ag.", "Our list of phases has no other structure of this formula, so none was compared."], "structure": {"cell": {"a": 12.104, "b": 5.227, "c": 9.814, "beta": 116.97}, "sites": [["La", "4i", 0.1197, 0, 0.432], ["La", "4i", 0.3497, 0, 0.8335], ["La", "4i", 0.371, 0, 0.215], ["Ni", "4i", 0.3997, 0, 0.5244], ["Ag", "4i", 0.0801, 0, 0.9344]], "relaxed_in": "r²SCAN", "before_relaxation": {"source": "a calculated one from the Alexandria database", "space_group": "P-1", "cell": {"a": 5.314, "b": 6.567, "c": 9.312, "alpha": 93.44, "beta": 106.39, "gamma": 113.4}, "sites": [["La", "2i", 0.0124, 0.3696, 0.1646], ["La", "2i", 0.1945, 0.3109, 0.5686], ["La", "2i", 0.3447, 0.9773, 0.2165], ["Ni", "2i", 0.3651, 0.771, 0.472], ["Ag", "2i", 0.3492, 0.2671, 0.9331]]}}, "values": {"formation_energy_eV_per_atom": -0.198, "energy_above_hull_meV_per_atom": 39, "cohesive_energy_eV_per_atom": 4.06, "band_gap_eV": 0.0, "states_at_fermi_level_per_eV_per_atom": 0.99, "unenhanced_sommerfeld_coefficient_mJ_per_K2_per_mol_of_atoms": 2.34, "density_g_per_cm3": 7.0, "volume_Å3_per_atom": 27.67, "magnetic_order": "none", "dimensions_of_bonding": 3, "is_polar": false, "nearest_neighbours_Å": {"La–Ni": 2.68, "Ag–Ag": 2.77, "La–Ag": 3.18}, "neighbours": {"La1": "3 Ni (2 at 2.68 and 1 at 3.09 Å, the nearest two 155° apart), 1 Ag at 3.30 Å and 8 La at 3.65 to 3.84 Å", "La2": "5 Ag (2 at 3.31, 2 at 3.62 and 1 at 3.82 Å), 1 Ni at 3.35 Å and 8 La at 3.61 to 3.83 Å", "La3": "2 Ni at 2.79 and 2.90 Å, 3 Ag (2 at 3.18 and 1 at 3.34 Å) and 6 La at 3.61 to 3.82 Å", "Ni": "6 La at 2.68 to 3.35 Å and 1 Ni at 2.68 Å", "Ag": "1 Ag at 2.77 Å and 9 La at 3.18 to 3.82 Å"}, "lowest_mixture_of_other_formulas": [{"formula": "La12Ni6Ag", "space_group": "Im-3", "share_of_atoms": 0.422, "formation_energy_eV_per_atom": -0.23, "structure_is_from": "Alexandria"}, {"formula": "LaAg", "space_group": "Pnma", "share_of_atoms": 0.356, "formation_energy_eV_per_atom": -0.268, "structure_is_by_analogy": true}, {"formula": "La7Ni3", "space_group": "P6_3mc", "share_of_atoms": 0.222, "formation_energy_eV_per_atom": -0.2, "structure_is_from": "the Materials Project"}], "energy_above_that_mixture_meV_per_atom": 39}, "notes_on_the_results": {"notes": ["DFT reaches this structure both by itself and after a learned potential has taken the relaxation's first steps. No distortion of lower symmetry was looked for, except any that an order of spins or orbitals brings, so the crystal may be unstable against one.", "The crystal's relaxation began in space group P-1 with 10 atoms in the primitive cell, and ended within 0.03 Å of the higher symmetry of space group C2/m.", "No lower state came from starting with parallel or opposed spins. The first, coarse run had moments, which died in the relaxation."]}, "run_times": {"relaxation_and_ground_state": ["The learned potential PET-OMat, first guess at the structure, which DFT may not use (10 atoms): 9 s on 4 vCPUs (Intel Xeon).", "r²SCAN single point, 2 runs (10 atoms, spin-polarised): 81 s (40 k-points) and 89 s (48 k-points) on 4 vCPUs (Intel Xeon).", "r²SCAN single point, 19 runs (light settings): from 9 s (10 atoms, 144 k-points) to 64 s (20 atoms, 72 k-points, spin-polarised) on 16 vCPUs, summing to 10 min.", "r²SCAN relaxation, 5 runs (10 atoms): from 24 s (384 k-points, 3 steps) to 6.8 min (140 k-points, spin-polarised, 9 steps) on 16 vCPUs, summing to 12 min.", "r²SCAN single point with band energies (10 atoms, 168 k-points, bands at 478 k-points): 26 s on 16 vCPUs (Intel Xeon).", "Together these used 6.3 vCPU-hours."]}}